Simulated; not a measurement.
{"formula": "CuMnHfS4", "space_group": "Imma", "property": "relaxed structure and formation energy", "method": {"name": "r²SCAN", "program": "dft", "known_error": "On magnetic metals in our tests, it missed measured formation enthalpies by 0.08 eV per atom and volumes by 2% on average. Its competing phases and elements may have used any of our builds. Put on one zero, their energies agreed within 0.13 meV per atom in nine of ten, but about one magnetic run in fifty ended in another state."}, "notes": ["A learned potential took the relaxation's first steps, and DFT finished it. No distortion of lower symmetry was looked for, except any that an order of spins or orbitals brings, so the crystal may be unstable against one.", "The values with spin–orbit coupling rest on a further run, with no atom moved and the spins started along c. All the others leave it out.", "The hull is built from a list of measured and predicted phases of these elements, in the same method. Most of those were relaxed by a learned potential and then loosely by DFT, which in a few left the potential's cell as it was.", "In our tests the cohesive energies of 22 transition metals missed by 0.4 eV per atom on average, and a compound carries its elements' errors in proportion.", "A label such as S1 counts that element's sites, in the structure's order.", "Our list of phases has no other structure of this formula, so none was compared.", "r²SCAN can give a metal moments that are too large, or that the real one lacks, and can choose the wrong order."], "caution": "Some of these results are doubtful; see the notes after them.", "structure": {"cell": {"a": 7.162, "b": 7.097, "c": 10.498}, "sites": [["Cu", "4e", 0, 0.25, 0.6124], ["Mn", "4a", 0, 0, 0], ["Hf", "4c", 0.25, 0.25, 0.25], ["S", "8h", 0, 0.0014, 0.2506], ["S", "8i", 0.2308, 0.25, 1.005]], "relaxed_in": "r²SCAN", "before_relaxation": {"source": "a calculated one, made by putting other elements into a structure from the Materials Project or the Crystallography Open Database and relaxing it with the learned potential PET-OMat", "space_group": "Imma", "cell": {"a": 7.235, "b": 7.256, "c": 10.073}, "sites": [["Cu", "4e", 0, 0.25, 0.6192], ["Mn", "4a", 0, 0, 0], ["Hf", "4c", 0.25, 0.25, 0.25], ["S", "8h", 0, 0.0043, 0.245], ["S", "8i", 0.2303, 0.25, 0.9988]]}}, "values": {"formation_energy_eV_per_atom": -1.179, "energy_above_hull_meV_per_atom": 2, "cohesive_energy_eV_per_atom": 4.79, "band_gap_eV": 0.0, "states_at_fermi_level_per_eV_per_atom": 0.08, "unenhanced_sommerfeld_coefficient_mJ_per_K2_per_mol_of_atoms": 0.2, "density_g_per_cm3": 5.29, "volume_Å3_per_atom": 19.06, "magnetic_order": "antiferromagnetic", "kind_of_order_is_decided_in_this_method": false, "net_moment_μB_per_formula_unit": 0.0, "formation_energy_with_spin_orbit_eV_per_atom": -1.178, "band_gap_with_spin_orbit_eV": 0.0, "states_at_fermi_level_with_spin_orbit_per_eV_per_atom": 0.08, "dimensions_of_bonding": 3, "is_polar": false, "nearest_neighbours_Å": {"Cu–S": 2.29, "Mn–S": 2.43, "Hf–S": 2.51}, "neighbours": {"Cu": "4 S at 2.29 Å [CuS₄ tetrahedron, angles 102 to 115°]", "Mn": "6 S (4 at 2.43 and 2 at 2.63 Å) [MnS₆ octahedron, angles 86 to 94°]", "Hf": "6 S (4 at 2.51 and 2 at 2.58 Å) [HfS₆ octahedron]", "S1": "1 Cu at 2.29 Å, 2 Hf at 2.51 Å and 1 Mn at 2.63 Å", "S2": "1 Cu at 2.29 Å, 2 Mn at 2.43 Å and 1 Hf at 2.58 Å"}, "shortest_distances_of_other_pairs_Å": {"Mn–Mn": 3.55, "Hf–Hf": 3.58, "Mn–Hf": 3.64}, "lowest_mixture_of_other_formulas": [{"formula": "Cu4Hf7S16", "space_group": "R3m", "share_of_atoms": 0.551, "formation_energy_eV_per_atom": -1.464, "structure_is_by_analogy": true}, {"formula": "CuMn2S4", "space_group": "Fd-3m", "share_of_atoms": 0.321, "formation_energy_eV_per_atom": -0.788, "structure_is_by_analogy": true}, {"formula": "MnS", "space_group": "F-43m", "share_of_atoms": 0.102, "formation_energy_eV_per_atom": -1.12, "structure_is_from": "the Materials Project"}, {"formula": "Cu3S2", "space_group": "P-42_1m", "share_of_atoms": 0.025, "formation_energy_eV_per_atom": -0.267, "structure_is_by_analogy": true}], "energy_above_that_mixture_meV_per_atom": 2}, "notes_on_the_results": {"notes": ["The states at the Fermi level are averaged over about 0.1 eV. Its bands overlap so little that this average may be what gives it most of them, so they and the Sommerfeld coefficient are only rough.", "Through its 4 S, Cu shares corners with 6 Mn and 6 Hf. Through its 6 S, Mn shares edges with 2 Mn and 4 Hf, and corners with 6 Cu. Through its 6 S, Hf shares edges with 4 Mn and 2 Hf, and corners with 6 Cu.", "The formation energy is relative to fcc Cu, antiferromagnetic δ-Mn (lower in r²SCAN than its usual form), hcp Hf and orthorhombic S₈.", "The MnS in the mixture lies 45 meV per atom below its usual form, which is in space group Fm-3m (COD 9008675).", "The magnetic order is undecided, since the lowest states are too close to rank with confidence.", "Against the structure on which the magnetic orders were first compared, the lowest one's relaxation strains the crystal by up to 3.2% and shifts atoms by up to 0.06 Å.", "Any gap is under 0.05 eV, as the valence and conduction bands touch or nearly do.", "With spin–orbit coupling it has no gap, as the valence and conduction bands overlap by at least 0.02 eV. Without it there is none, as they overlap by at least 0.02 eV. The two overlaps come from different k-points, so a change in them needn't all be the coupling's.", "Its bands, in r²SCAN, touch or overlap only slightly, and that functional can close a real gap."]}, "run_times": {"relaxation_and_ground_state": ["The learned potential PET-OMat, first guess at the structure, which DFT may not use (14 atoms): 10 s on 4 vCPUs (AMD EPYC).", "r²SCAN single point (14 atoms, 48 k-points, spin-polarised): 15 s on 4 vCPUs (AMD EPYC).", "r²SCAN single point, 16 runs (spin-polarised): from 9 s (14 atoms, 256 k-points, light settings) to 92 s (56 atoms, 64 k-points, light settings) on 16 vCPUs (AMD EPYC), summing to 9.6 min.", "r²SCAN relaxation, 2 runs (14 atoms, spin-polarised): 31 s (144 k-points, 7 steps) and 36 s (5×5×5 k-mesh, 9 steps) on 16 vCPUs (AMD EPYC).", "r²SCAN single point with band energies, 3 runs (14 atoms, 7×7×7 k-mesh, spin-polarised): from 30 s (bands at 30 k-points) to 56 s (bands at 244 k-points) on 16 vCPUs (AMD EPYC), summing to 1.9 min.", "r²SCAN single point with density of states (14 atoms, 4×4×4 k-mesh, 8×8×8 k-mesh for the density of states, spin-polarised): 24 s on 16 vCPUs (AMD EPYC).", "r²SCAN+SOC single point with density of states (14 atoms, 4×4×4 k-mesh, 8×8×8 k-mesh for the density of states): 3.3 min on 16 vCPUs (AMD EPYC).", "r²SCAN+SOC single point with band energies (14 atoms, 4×4×4 k-mesh, bands at 14 k-points): 2.2 min on 16 vCPUs (AMD EPYC).", "Together these used 5.0 vCPU-hours."]}}